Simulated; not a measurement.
{"formula": "SrMgPt", "space_group": "P4/nmm", "property": "electric field gradients and quadrupole couplings", "method": {"name": "r²SCAN", "program": "dft", "known_error": "These runs use's own PAW data, which differ from the ground state's."}, "notes": ["The gradients are for atoms at rest. Vzz is the tensor's principal value of largest size. A coupling is the size of eQVzz/h, for the isotope's tabulated quadrupole moment Q (Stone, IAEA, INDC(NDS)-0833, 2021).", "Spin–orbit coupling is left out, which can move the gradients at and beside Pt. In our tests it moved some heavy elements' by next to nothing, and Bi's in Bi₂Se₃ by over half.", "We haven't compared a gradient at Pt with measurement, so the known error doesn't cover it."], "caution": "Some of these results are doubtful; see the notes after them.", "values": {"sites": {"Sr": {"Vzz_1e21_V_per_m2": 0.97, "asymmetry": 0.0, "isotope": "87Sr", "quadrupole_coupling_size_MHz": 7.13, "highest_NQR_line_MHz": 1.19}, "Mg": {"Vzz_1e21_V_per_m2": 0.25, "asymmetry": 0.0, "isotope": "25Mg", "quadrupole_coupling_size_MHz": 1.19, "highest_NQR_line_MHz": 0.357}, "Pt": {"Vzz_1e21_V_per_m2": -7.57, "asymmetry": 0.0, "Vzz_axis": "along c"}}}, "structure": {"origin_choice": 2, "cell": {"a": 4.367, "c": 7.719}, "sites": [["Sr", "2c", 0.25, 0.25, 0.348], ["Mg", "2a", 0.75, 0.25, 0], ["Pt", "2c", 0.25, 0.25, 0.7884]], "relaxed_in": "r²SCAN", "starting_structure": "a calculated one from the Open Quantum Materials Database"}, "ground_state": {"method": "r²SCAN", "program": "dft", "energy_above_hull_meV_per_atom": 0, "magnetic_order": "none"}, "notes_on_the_results": {"notes": ["By Löwdin's projections in the DFT code, Pt's d orbitals hold 9.38 electrons, and dxy + dx²−y² − (dxz + dyz)/2 − dz² is 0.00, with z along the axis of Vzz. These counts move charge from anions to cations, so they compare only between sites with like neighbours, and to about 0.03 electron. A positive imbalance makes Vzz more positive, but uneven p orbitals, which aren't counted, often outweigh it.", "The gradient at Pt is what is left of large parts that cancel.", "At Sr and Mg, a coarser mesh of k-points may change the gradient by up to a quarter, or by 0.04 × 10²¹ V/m² where it is small."]}, "run_times": {"this_property": ["r²SCAN single point with electric field gradients (6 atoms, 2,700 k-points): 36 s on 4 vCPUs (Intel Xeon).", "r²SCAN single point with electric field gradients on a coarser k-mesh as a check (6 atoms, 1,280 k-points): 18 s on 4 vCPUs (Intel Xeon).", "r²SCAN single point (6 atoms, 576 k-points): 14 s on 4 vCPUs (AMD EPYC).", "Together these used 4.5 vCPU-minutes."]}}